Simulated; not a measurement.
{"formula": "Ba3Pd4Al7", "space_group": "C2/m", "property": "relaxed structure and formation energy", "method": {"name": "r²SCAN", "program": "dft", "known_error": "On alloys and other crystals with few anions or none in our tests, it missed measured formation enthalpies by 0.05 eV per atom and volumes by 1.5% on average. Its competing phases and elements may have used any of our builds. Put on one zero, their energies agreed within 0.13 meV per atom in nine of ten, but about one magnetic run in fifty ended in another state."}, "notes": ["The hull is built from a list of measured and predicted phases of these elements, in the same method. Most of those were relaxed by a learned potential and then loosely by DFT, which in a few left the potential's cell as it was.", "In our tests the cohesive energies of 22 transition metals missed by 0.4 eV per atom on average, and a compound carries its elements' errors in proportion.", "The states at the Fermi level are averaged over about 0.1 eV.", "A label such as Ba1 counts that element's sites, in the structure's order.", "The formation energy is relative to bcc Ba, fcc Pd (ferromagnetic in r²SCAN, unlike the real metal; the moments lower that metal by about 10 meV per Pd atom) and fcc Al.", "Our list of phases has no other structure of this formula, so none was compared."], "caution": "Some of these results are doubtful; see the notes after them.", "structure": {"cell": {"a": 16.859, "b": 4.387, "c": 11.257, "beta": 129.54}, "sites": [["Ba", "2a", 0, 0, 0], ["Ba", "4i", 0.2817, 0, 0.292], ["Pd", "4i", 0.1091, 0, 0.815], ["Pd", "4i", 0.3183, 0, 0.6018], ["Al", "2c", 0, 0, 0.5], ["Al", "4i", 0.1115, 0, 0.3999], ["Al", "4i", 0.3099, 0, 1.0144], ["Al", "4i", 0.5062, 0, 0.706]], "relaxed_in": "r²SCAN", "before_relaxation": {"source": "a guess, made by putting other elements into a known structure and scaling its cell", "space_group": "C2/m", "cell": {"a": 16.356, "b": 4.444, "c": 9.694, "beta": 122.51}, "sites": [["Ba", "2a", 0, 0, 0], ["Ba", "4i", 0.3095, 0, 0.2986], ["Pd", "4i", 0.1201, 0, 0.8452], ["Pd", "4i", 0.3385, 0, 0.7183], ["Al", "2c", 0, 0, 0.5], ["Al", "4i", 0.162, 0, 0.4287], ["Al", "4i", 0.3184, 0, 0.9688], ["Al", "4i", 0.4964, 0, 0.716]]}}, "values": {"formation_energy_eV_per_atom": -0.581, "energy_above_hull_meV_per_atom": 103, "cohesive_energy_eV_per_atom": 3.99, "band_gap_eV": 0.0, "states_at_fermi_level_per_eV_per_atom": 0.49, "unenhanced_sommerfeld_coefficient_mJ_per_K2_per_mol_of_atoms": 1.16, "density_g_per_cm3": 5.31, "volume_Å3_per_atom": 22.93, "magnetic_order": "none", "dimensions_of_bonding": 3, "is_polar": false, "nearest_neighbours_Å": {"Pd–Al": 2.5, "Al–Al": 2.66, "Ba–Pd": 3.13}, "neighbours": {"Ba1": "6 Pd (2 at 3.55 and 4 at 4.10 Å), 10 Al (2 at 3.61, 4 at 3.97 and 4 at 4.03 Å) and 4 Ba (2 at 3.67 and 2 at 4.39 Å)", "Ba2": "5 Pd (1 at 3.13, 2 at 3.41 and 2 at 3.53 Å), 10 Al at 3.45 to 3.76 Å and 1 Ba at 3.67 Å", "Pd1": "7 Al at 2.57 to 2.87 Å and 3 Ba (2 at 3.53 and 1 at 3.55 Å)", "Pd2": "4 Al (2 at 2.50, 1 at 2.58 and 1 at 2.69 Å), 2 Pd at 2.94 Å and 5 Ba (1 at 3.13, 2 at 3.41 and 2 at 4.10 Å)", "Al1": "6 Al (2 at 2.74 and 4 at 3.14 Å), 2 Pd at 2.77 Å and 4 Ba at 3.59 Å", "Al2": "4 Pd (2 at 2.50, 1 at 2.69 and 1 at 2.87 Å), 3 Al (2 at 2.68 and 1 at 2.74 Å) and 3 Ba (2 at 3.48 and 1 at 3.61 Å)", "Al3": "3 Pd (1 at 2.61 and 2 at 2.65 Å), 3 Al (1 at 2.66 and 2 at 2.86 Å) and 5 Ba (1 at 3.45, 2 at 3.51 and 2 at 3.97 Å)", "Al4": "3 Pd (2 at 2.57 and 1 at 2.58 Å), 5 Al (1 at 2.66, 2 at 2.68 and 2 at 3.14 Å) and 4 Ba (1 at 3.56, 1 at 3.69 and 2 at 4.03 Å)"}, "lowest_mixture_of_other_formulas": [{"formula": "BaPdAl2", "space_group": "Cmcm", "share_of_atoms": 0.571, "formation_energy_eV_per_atom": -0.642, "structure_is_by_analogy": true}, {"formula": "BaPd2Al3", "space_group": "Cmcm", "share_of_atoms": 0.429, "formation_energy_eV_per_atom": -0.74, "structure_is_from": "OQMD"}], "energy_above_that_mixture_meV_per_atom": 103}, "notes_on_the_results": {"notes": ["DFT reaches this structure both by itself and after a learned potential has taken the relaxation's first steps. No distortion of lower symmetry was looked for, except any that an order of spins or orbitals brings, so the crystal may be unstable against one.", "The crystal's relaxation moved far from the starting structure.", "No moments survive from a start with parallel spins."]}, "run_times": {"relaxation_and_ground_state": ["The learned potential PET-MAD, first guess at the structure, which DFT may not use (14 atoms): 16 s on 4 vCPUs (AMD EPYC).", "r²SCAN single point, 3 runs (14 atoms): from 12 s (120 k-points, light settings) to 29 s (30 k-points, spin-polarised) on 4 vCPUs (AMD EPYC), summing to 57 s.", "r²SCAN single point, 2 runs (14 atoms): 11 s (120 k-points, spin-polarised, light settings) and 14 s (288 k-points) on 16 vCPUs (AMD EPYC).", "r²SCAN relaxation, 3 runs (14 atoms): from 6 s (48 k-points, 3 steps) to 17 s (48 k-points, 10 steps) on 16 vCPUs (AMD EPYC), summing to 36 s.", "r²SCAN single point with band energies (14 atoms, 135 k-points, bands at 182 k-points): 20 s on 16 vCPUs (AMD EPYC).", "Together these used 26 vCPU-minutes."]}}